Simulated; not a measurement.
{"formula": "Y3Si", "space_group": "Pnma", "property": "surface energy and work function", "of": {"face": "(0 0 1)", "termination": "2 Y, with Y at 0.11 Å beneath it as cut"}, "method": {"name": "r²SCAN on a slab", "program": "dft", "known_error": "In our r²SCAN tests on four faces of Fe and Ni, work functions were 0.25 to 1.0 eV too low, and Fe's mean surface energy matched measurement; other magnets' are untested."}, "notes": ["The slab was started in the crystal's magnetic order, and no other was tried at the face.", "The surface stress is rough: in our test on one face of a metal, it went from 0.8 to 1.9 N/m with the mesh and the thickness.", "The cut breaks 17.0 Y–Y (3.53 to 3.71 Å) and 8.5 Y–Si (2.95 to 2.99 Å) bonds per nm², for the two new faces together.", "The slab is bare and stoichiometric. A learned potential (PET-OMat) chose its cut and starting positions, from which r²SCAN relaxed it. A reconstruction may have been missed, and no other thickness was tried.", "The remaining notes are on the crystal's structure and ground state.", "r²SCAN can give a metal moments that are too large, or that the real one lacks, and can choose the wrong order."], "caution": "The crystal's structure or ground state is in some doubt; see the notes after the results.", "structure": {"cell": {"a": 7.669, "b": 9.226, "c": 6.348}, "sites": [["Y", "4c", 0.0331, 0.25, 0.1347], ["Y", "8d", 0.1769, 0.0578, 0.6516], ["Si", "4c", 0.376, 0.25, 0.9346]], "relaxed_in": "r²SCAN", "starting_structure": "a calculated one from the Open Quantum Materials Database", "slab": {"atoms": 32, "thickness_A": 12.7, "surface_cell": {"a": 7.67, "b": 9.23, "gamma": 90.0}}}, "values": {"surface_energy_J_per_m2": 1.25, "work_function_eV": 2.82, "tensile_surface_stress_averaged_over_directions_N_per_m": 0.6, "outer_atoms_move_out_from_slab_middle_A": {"Y": -0.12}}, "ground_state": {"method": "r²SCAN", "program": "dft", "energy_above_hull_meV_per_atom": 24, "magnetic_order": "ferromagnetic", "kind_of_order_is_decided_in_this_method": false}, "notes_on_the_results": {"notes": ["Another cut of this face gives 1.25 J/m².", "The remaining notes are on the crystal's structure and ground state.", "The magnetic order is undecided, since the lowest states are too close to rank with confidence."]}, "run_times": {"this_property": ["The learned potential PET-OMat, first guess at the structure, which DFT may not use (16 atoms): 9 s on 4 vCPUs (AMD EPYC).", "The learned potential PET-OMat, screening and relaxations of candidate slabs, 3 runs (at most 96 atoms): from 55 s (1 face) to 4.2 min (13 faces) on 16 vCPUs, summing to 6.4 min.", "r²SCAN relaxation in a fixed cell (32 atoms, 30 k-points, spin-polarised, cell with vacuum, 4 steps): 9 s on one H100 GPU.", "r²SCAN relaxation in a fixed cell, 3 runs (32 atoms, spin-polarised, cell with vacuum): from 2.7 min (20 k-points, 6 steps) to 7.3 min (24 k-points, 6 steps) on 16 vCPUs, summing to 15 min.", "r²SCAN single point, 5 runs (spin-polarised): from 1.9 min (16 atoms, 528 k-points) to 8.8 min (32 atoms, 54 k-points, cell with vacuum) on 16 vCPUs (Intel Xeon), summing to 28 min.", "r²SCAN single point, 2 runs (16 atoms, spin-polarised): 2.4 min (486 k-points) and 8.1 min (576 k-points) on 4 vCPUs.", "Together these used 14 vCPU-hours and 9 s of an H100.", "These runs were for 4 cuts of its faces together."]}}